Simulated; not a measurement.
{"formula": "AgPO3", "space_group": "P2_1/c", "property": "Bader charges", "method": {"name": "r²SCAN, with Bader's analysis of the density", "program": "our DFT code", "known_error": "In our tests on over 100 crystals, our DFT code's and VASP's mean charges of an element differed by 0.01 e in the median, and by about 0.3 e at most, in perchlorates, where our DFT code's match a calculation with all the electrons."}, "notes": ["Sites are numbered by element in the order of the structure's list, and are given only where an element's atoms differ by 0.05 e or more.", "A Bader charge is not an oxidation state: in a salt it's usually smaller, and in an alloy it also counts how the atoms share the space.", "Our own script averages the atoms' charges, and gives any maximum of the density on a bond between two like atoms of a non-metal or metalloid to those atoms.", "The remaining notes are on the crystal's structure and ground state.", "r²SCAN puts Cu's and Ag's filled d levels too high, so such a compound's gap is typically 0.8 to 1.5 eV too narrow, and can close."], "structure": {"cell": {"a": 7.348, "b": 5.972, "c": 13.643, "beta": 118.53}, "sites": [["Ag", "4e", 0.0068, 0.1737, 0.1208], ["Ag", "4e", 0.2323, 0.0869, 0.4644], ["P", "4e", 0.242, 0.696, 0.2284], ["P", "4e", 0.435, 0.6065, 0.6115], ["O", "4e", 0.1166, 0.6379, 0.7525], ["O", "4e", 0.1339, 0.5512, 0.1267], ["O", "4e", 0.2449, 0.0323, 0.0443], ["O", "4e", 0.3617, 0.5461, 0.3376], ["O", "4e", 0.4341, 0.6829, 0.7246], ["O", "4e", 0.4777, 0.7, 0.0569]], "relaxed_in": "r²SCAN", "starting_structure": "a measured one from the Crystallography Open Database"}, "values": {"mean_charges_e": {"Ag": 0.75, "P": 3.85, "O": -1.53}, "charges_of_unlike_sites_e": {"O1": -1.5, "O2": -1.49, "O3": -1.5, "O4": -1.61, "O5": -1.6, "O6": -1.5}, "mean_basin_volumes_Å3": {"Ag": 19.2, "P": 2.9, "O": 14.5}}, "ground_state": {"method": "r²SCAN", "program": "our DFT code", "energy_above_hull_meV_per_atom": 0, "magnetic_order": "none"}, "run_times": {"this_property": ["Our DFT code, r²SCAN single point with Bader charges (40 atoms, 80 k-points): 40 s on 16 vCPUs (AMD EPYC)."]}}